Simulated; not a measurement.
{"formula": "CrNi2B4", "space_group": "Immm", "property": "orbital make-up of the electronic states", "method": {"name": "r²SCAN, with Löwdin's projections of the states", "program": "our DFT code", "known_error": "In our tests on 61 crystals, our DFT code and VASP agreed within 0.05 eV on a centre and 1 point on a share nine times in ten, but another choice of orbitals often changes a share by 10 to 60% of itself, and typically moves a centre by 0.1 eV, or by 0.3 for an early metal's d and 0.7 for a metal's p."}, "notes": ["Our DFT code projects the states on free atoms' orbitals, made orthogonal by Löwdin's method, and our own script averages over energy, so counts and shares are approximate.", "A shell's centre is the mean energy of the middle 80% of its filled states, over all its element's atoms, and its marks are the means around their 10% and 90% points. Its count includes its share of the bonds, so a formally empty shell has one too.", "Energies are from the Fermi level, and states are counted down to −12 eV, or −17 for Cr 3d and B 2p. A shell may have gaps between its marks, so its centre is a mean and needn't be a level. Weight in a distant band can pull a mark far out, and the centre too.", "Densities of states are of both spins, and are converged to about 5%, except beside narrow peaks and in dips. Those at the Fermi level are averaged over about 0.1 eV, so beside a steep edge they take in its tail.", "The rest of the states lies in shells that aren't named, such as most elements' outer s, or in no orbital, as between the atoms. Most metals' empty p shells aren't projected on, so their neighbours' counts and shares take in part of that weight.", "The remaining notes are on the crystal's structure and ground state.", "r²SCAN puts the magnetic metals Cr, Fe and Co too low in energy beside many of their compounds, so one that has been made can seem unstable, most of all where that element is among its competing phases.", "r²SCAN can give a metal moments that are too large, or that the real one lacks, and can choose the wrong order."], "values": {"filled_shells": {"Cr 3d": {"electrons_per_atom": 5.0, "centre_eV": -3.1, "lower_mark_eV": -7.8, "upper_mark_eV": -0.6}, "Ni 3d": {"electrons_per_atom": 8.7, "centre_eV": -3.0, "lower_mark_eV": -5.4, "upper_mark_eV": -1.3}, "B 2p": {"electrons_per_atom": 2.7, "centre_eV": -6.06, "lower_mark_eV": -10.8, "upper_mark_eV": -2.4}}, "states_at_the_fermi_level_per_eV_per_atom": 0.33, "mean_states_per_eV_per_atom_in_ranges_from_the_fermi_level": {"−1.5 to 0 eV": 0.39, "−0.3 to 0 eV": 0.25, "0 to 0.3 eV": 0.31, "0 to 1.5 eV": 0.39}, "shares_at_the_fermi_level_percent": {"Ni 3d": 46, "Cr 3d": 25, "B 2p": 24, "the rest": 5}, "states_at_the_fermi_level_per_eV_per_atom_of_its_element": {"Cr 3d": 0.58, "Ni 3d": 0.52, "B 2p": 0.14}}, "structure": {"cell": {"a": 2.99, "b": 2.946, "c": 12.463}, "sites": [["Cr", "2a", 0, 0, 0], ["Ni", "4j", 0.5, 0, 0.3109], ["B", "4i", 0, 0, 0.4308], ["B", "4j", 0.5, 0, 0.1437]], "relaxed_in": "r²SCAN", "starting_structure": "a calculated one, made by putting other elements into a structure from the Materials Project or the Crystallography Open Database and relaxing it with the learned potential PET-OMat"}, "ground_state": {"method": "r²SCAN", "program": "our DFT code", "energy_above_hull_meV_per_atom": 11, "magnetic_order": "antiferromagnetic"}, "notes_on_the_results": {"notes": ["Within 1.5 eV of the Fermi level the density of states, per eV and atom and averaged over about 0.1 eV, is highest (0.61) at −0.80 eV. Within 1.5 eV of the Fermi level it is lowest (0.22) at −0.25 eV."]}, "run_times": {"this_property": ["Our DFT code, r²SCAN single point with density of states (14 atoms, 9×9×9 k-mesh, 4,624-point k-mesh for the density of states, spin-polarised): 79 s on 16 vCPUs (AMD EPYC)."]}}